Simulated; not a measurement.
{"material": "HfO2 with Y on 6.25% of the cation sites and compensating vacancies on 1.56% of the O sites, as a (001) film at -1% biaxial strain", "series": ["Fluorite oxides with 2 Y on cation sites and 1 anion vacancy, in a cell of 32 formula units, as a (001) film at -1% strain: the host changes", "HfO2 with 2 X on cation sites and 1 anion vacancy, in a cell of 32 formula units, as a (001) film at -1% strain: the element X changes", "HfO2 with 2 Y on cation sites and 1 anion vacancy, in a cell of 32 formula units, as a (001) film: the strain changes"], "method": "Plane-wave PAW DFT in our DFT code, with static nuclei, in a neutral periodic cell of 32 formula units, Hf30Y2O63. Structures were searched with the learned potential PET-MAD, which also proposed the steps, and relaxed on r²SCAN+rVV10's forces at the k-point (¼, ¼, ¼). Values in r²SCAN, PBEsol and LDA are each relaxed again in that functional, on its own lattice, and HSE06's are single points on the r²SCAN+rVV10 structures. Energies, gaps and charges are taken on four k-points that include Γ, after a search for lower electronic states, which also tries spin in the main method, and in the others if the gap is narrow. A gap is between the last filled and the first empty level there, a defect's included. The smooth cutoff is centred at 570 eV, or 510 eV in HSE06. The film is a bulk cell with no surfaces, whose plane is held at this strain from the same composition's stress-free polar phase (positive is tensile). It can stretch and shear out of that plane. The polar phase's long axis is a, its polar and spacer layers alternate along b, and its polar axis is c. Space groups are those of the pure oxides. The starting state was tested for a plateau by relaxing its atoms further, towards 0.001 eV/Å, and then its cell if they moved, and any fall of over 0.5 meV per formula unit was kept. The reversed states and any minimum on a route weren't tested so. The cations are in one fixed quasi-random arrangement. Coordinations are Hoppe's effective ones, with their weighted bond lengths. The dopants' and vacancies' sites aren't searched again in the reversed state, so it can differ in energy. Uniform reversal is a climbing elastic band on which the rows of anions along c are held in step, as is the ions' net shift along a and b. The atoms are otherwise free. A barrier is its top over the starting state. That top wasn't tested for a second unstable direction, so a lower way may lie beside it. The polarisation is half the charge that a reversal moves along c, by Berry phases. Those phases, and the images' and the reversed state's energies, are at (¼, ¼, ¼). The steepest slope is the field along c at which the band's own path would run downhill throughout. Nothing is relaxed in a field, so it only estimates the intrinsic coercive field. Real films switch by nuclei and moving walls, at lower fields. The free path holds no atoms, and its barrier depends on the cell's size. It was searched with PET-MAD, on which its way between the saddles rests. The other methods have only the saddle that is highest in the main one.", "known_errors": ["The checks against measurements give mean differences, for r²SCAN+rVV10 unless another method is named. Our marks were set beforehand. A value's is in brackets, and changes between compositions or stresses have to be within 50% of their size, with 80% going the right way.", "The polarisation by the tetragonal route, against spontaneous ones inferred from Y-doped HfO2 films: 12% off on 3 values (mark 20%). This met our marks.", "That polarisation, against √3 times the remanent one of (111) HfO2 films with Ce, Y or Zr: 2.1 times as large on 5 values (mark 20%); the changes are 46% off; 2 of 2 go the right way. This missed our marks. A remanent value counts only the part of a film that is polar and switches.", "The steepest slope of a uniform reversal's energy against its polarisation, on the route where it's least, against the coercive fields along c of (111) HfO2 films with Ce, Y or Zr: 7.7 times as large on 5 values (mark 50%). This missed our marks. Films switch by nuclei and moving walls.", "Barriers have no measured values. Other dopants weren't checked, nor the effects of vacancies or strain.", "VASP's r²SCAN+rVV10 differs by 4% on 22 barriers (of 74 meV per formula unit on average).", "In undoped crystals, on 24 barriers (of 106 meV per formula unit on average), the differences from the RPA are 5% for r²SCAN+rVV10, 7% for r²SCAN, 5% for PBEsol, 9% for LDA and 12% for HSE06.", "The free path is searched twice, the second time harder, and the lower sound one is kept. ", "Our DFT code warns that the Berry phases' mesh is coarse, but 2×2×4 k-points changed 15 polarisations by 0.3% at most.", "Another quasi-random arrangement of the dopants changed 48 uniform barriers by 11% on average, and 37 meV per formula unit at most."], "doubts": ["Some of these results are doubtful; see the notes after them."], "starting_state": {"r²SCAN+rVV10": {"a_b_c_A": [5.192, 4.984, 5.106], "angles_deg": [89.7, 89.9, 90.0], "volume_per_cation_site_A3": 33.03, "by_element": {"Y": {"coordination": 6.4, "bond_A": 2.245, "bader_charge_e": 2.23}, "Hf": {"coordination": 6.7, "bond_A": 2.122, "bader_charge_e": 2.73}, "O": {"coordination": 3.4, "bond_A": 2.125, "bader_charge_e": -1.37}}, "mean_anion_shifts_from_fluorite_A": {"tetragonal_along_a": 0.335, "polar_along_c": 0.278, "antipolar_along_c": 0.278}, "mean_stress_in_the_plane_GPa": -4.8}, "gap_eV": {"r²SCAN+rVV10": 3.82, "HSE06": 4.94}}, "uniform_reversal": {"by the tetragonal structure": {"motion": "The threefold oxygens go back through their fluorite sites, and the same layers end polar.", "barrier_meV_per_formula_unit": {"r²SCAN+rVV10": 69.7, "r²SCAN": 70.7, "PBEsol": 64.0, "LDA": 59.9, "HSE06": 63.8}, "polarisation_uC_per_cm2": {"r²SCAN+rVV10": 51.8, "r²SCAN": 50.3, "PBEsol": 52.2, "LDA": 53.9}, "steepest_slope_as_a_field_there_and_back_MV_per_cm": {"r²SCAN+rVV10": [15.0, 13.0], "r²SCAN": [14.9, 12.8], "PBEsol": [14.3, 12.2], "LDA": [13.8, 11.8]}, "reversed_state's_energy_meV_per_formula_unit": {"r²SCAN+rVV10": 19.2, "r²SCAN": 18.8, "PBEsol": 17.1, "LDA": 17.6}, "r²SCAN+rVV10": {"band": "It began as a straight one by the undistorted tetragonal structure, since a band by way of the relaxed tetragonal minimum was higher.", "anions'_mean_travel_against_the_cations_A": 0.547, "effective_charge_of_an_anion_over_that_travel_e": -1.98, "images": {"charge_switched_uC_per_cm2": [0.0, 6.2, 12.7, 19.9, 27.8, 35.4, 50.8, 63.6, 72.7, 82.7, 90.6, 97.3, 103.5], "energy_meV_per_formula_unit": [0.0, 7.7, 26.4, 47.1, 60.3, 63.5, 60.8, 65.9, 69.5, 61.8, 43.9, 26.7, 19.2], "largest_force_left_eV_per_A": 0.04}}, "top": {"r²SCAN+rVV10": {"a_b_c_A": [5.192, 4.984, 5.1], "angles_deg": [90.7, 90.0, 90.0], "volume_per_cation_site_A3": 32.99, "by_element": {"Y": {"coordination": 6.8, "bond_A": 2.254, "bader_charge_e": 2.24}, "Hf": {"coordination": 6.5, "bond_A": 2.124, "bader_charge_e": 2.73}, "O": {"coordination": 3.3, "bond_A": 2.129, "bader_charge_e": -1.37}}, "mean_anion_shifts_from_fluorite_A": {"tetragonal_along_a": 0.265, "polar_along_c": -0.098, "antipolar_along_c": -0.074}, "mean_stress_in_the_plane_GPa": -4.6}, "gap_eV": {"r²SCAN+rVV10": 4.25, "HSE06": 5.38}}}, "with the layers changing roles": {"motion": "The spacer layers turn polar as the polar ones turn into spacers. Halfway is the Pbcn structure, or the tetragonal one where the antipolar shift vanishes.", "barrier_meV_per_formula_unit": {"r²SCAN+rVV10": 69.1, "r²SCAN": 68.5, "PBEsol": 63.5, "LDA": 60.8, "HSE06": 62.8}, "polarisation_uC_per_cm2": {"r²SCAN+rVV10": 52.4, "r²SCAN": 50.4, "PBEsol": 52.0, "LDA": 53.8}, "steepest_slope_as_a_field_there_and_back_MV_per_cm": {"r²SCAN+rVV10": [14.8, 11.3], "r²SCAN": [14.9, 10.9], "PBEsol": [13.9, 10.4], "LDA": [13.6, 10.3]}, "reversed_state's_energy_meV_per_formula_unit": {"r²SCAN+rVV10": 20.1, "r²SCAN": 19.8, "PBEsol": 20.1, "LDA": 21.4}, "antipolar_shift_near_halfway_A": {"r²SCAN+rVV10": 0.02, "r²SCAN": 0.02, "PBEsol": 0.01, "LDA": 0.01}, "r²SCAN+rVV10": {"anions'_mean_travel_against_the_cations_A": 0.553, "effective_charge_of_an_anion_over_that_travel_e": -1.98, "images": {"charge_switched_uC_per_cm2": [0.0, 7.9, 16.2, 25.3, 35.3, 42.8, 50.9, 57.3, 63.8, 69.9, 84.7, 95.8, 104.7], "energy_meV_per_formula_unit": [0.0, 11.9, 36.6, 56.9, 63.4, 61.8, 60.5, 63.0, 67.0, 69.0, 55.8, 31.2, 20.1], "largest_force_left_eV_per_A": 0.03}}, "top": {"r²SCAN+rVV10": {"a_b_c_A": [5.192, 4.984, 5.103], "angles_deg": [90.2, 91.3, 90.0], "volume_per_cation_site_A3": 33.0, "by_element": {"Y": {"coordination": 6.9, "bond_A": 2.261, "bader_charge_e": 2.24}, "Hf": {"coordination": 6.5, "bond_A": 2.121, "bader_charge_e": 2.73}, "O": {"coordination": 3.3, "bond_A": 2.127, "bader_charge_e": -1.37}}, "mean_anion_shifts_from_fluorite_A": {"tetragonal_along_a": 0.267, "polar_along_c": -0.083, "antipolar_along_c": 0.089}, "mean_stress_in_the_plane_GPa": -5.1}, "gap_eV": {"r²SCAN+rVV10": 4.25, "HSE06": 5.38}}}, "across the cation planes": {"motion": "The threefold oxygens go on through a plane of cations, by the Pbcm structure. That moves charge the opposite way to the other two routes.", "barrier_meV_per_formula_unit": {"r²SCAN+rVV10": 163.5, "r²SCAN": 173.1, "PBEsol": 162.5, "LDA": 156.4, "HSE06": 187.3}, "polarisation_uC_per_cm2": {"r²SCAN+rVV10": 67.0, "r²SCAN": 67.9, "PBEsol": 66.9, "LDA": 67.1}, "steepest_slope_as_a_field_there_and_back_MV_per_cm": {"r²SCAN+rVV10": [19.2, 18.8], "r²SCAN": [19.7, 19.6], "PBEsol": [19.8, 19.6], "LDA": [21.3, 22.4]}, "reversed_state's_energy_meV_per_formula_unit": {"r²SCAN+rVV10": 2.9, "r²SCAN": 3.0, "PBEsol": 2.7, "LDA": 2.5}, "r²SCAN+rVV10": {"anions'_mean_travel_against_the_cations_A": 0.7, "effective_charge_of_an_anion_over_that_travel_e": -2.01, "images": {"charge_switched_uC_per_cm2": [0.0, 7.3, 17.1, 29.9, 45.8, 64.4, 84.7, 102.3, 116.3, 126.8, 134.0], "energy_meV_per_formula_unit": [0.0, 10.4, 46.6, 94.2, 142.5, 163.3, 145.2, 98.7, 45.8, 12.2, 2.9], "largest_force_left_eV_per_A": 0.08}}, "top": {"r²SCAN+rVV10": {"a_b_c_A": [5.192, 4.984, 5.034], "angles_deg": [90.7, 90.0, 90.0], "volume_per_cation_site_A3": 32.56, "by_element": {"Y": {"coordination": 6.0, "bond_A": 2.257, "bader_charge_e": 2.23}, "Hf": {"coordination": 6.1, "bond_A": 2.106, "bader_charge_e": 2.71}, "O": {"coordination": 3.1, "bond_A": 2.101, "bader_charge_e": -1.36}}, "mean_anion_shifts_from_fluorite_A": {"tetragonal_along_a": 0.357, "polar_along_c": 0.607, "antipolar_along_c": 0.607}, "mean_stress_in_the_plane_GPa": -3.5}, "gap_eV": {"r²SCAN+rVV10": 3.8, "HSE06": 4.87}}}}, "easiest_uniform_route": {"r²SCAN+rVV10": "with the layers changing roles or by the tetragonal structure (within 2 meV)", "r²SCAN": "with the layers changing roles", "PBEsol": "with the layers changing roles or by the tetragonal structure (within 2 meV)", "LDA": "by the tetragonal structure or with the layers changing roles (within 2 meV)", "HSE06": "with the layers changing roles or by the tetragonal structure (within 2 meV)"}, "lowest_free_path_found": {"search": "PET-MAD relaxed 14 paths, towards 3 reversed states. The one that was kept, by its r²SCAN+rVV10 top, began as the route across the cation planes, taken by single rows of oxygen. It has 10 high summits in PET-MAD, of which r²SCAN+rVV10 refined 1.", "barrier_meV_per_formula_unit": {"r²SCAN+rVV10": 32.9, "r²SCAN": 32.0, "PBEsol": 30.2, "LDA": 33.3, "HSE06": 33.7}, "PET-MAD": {"deepest_well_on_the_way_under_both_polar_states_meV_per_formula_unit": 39}, "r²SCAN+rVV10": {"barrier_eV_per_cell": 1.05, "barrier_over_the_lowest_uniform_one": 0.48, "rows_of_oxygen_at_the_top": {"under a fifth of the way": 0, "on their way": 3, "over four fifths of the way": 5}}, "top": {"r²SCAN+rVV10": {"a_b_c_A": [5.192, 4.984, 5.129], "angles_deg": [92.7, 90.3, 90.0], "volume_per_cation_site_A3": 33.15, "by_element": {"Y": {"coordination": 6.4, "bond_A": 2.244, "bader_charge_e": 2.23}, "Hf": {"coordination": 6.6, "bond_A": 2.118, "bader_charge_e": 2.72}, "O": {"coordination": 3.4, "bond_A": 2.12, "bader_charge_e": -1.37}}, "mean_anion_shifts_from_fluorite_A": {"tetragonal_along_a": 0.288, "polar_along_c": 0.865, "antipolar_along_c": 0.86}, "mean_stress_in_the_plane_GPa": -4.3}, "gap_eV": {"r²SCAN+rVV10": 4.09, "HSE06": 5.2}}}, "changes": {"from": "HfO2 with Y on 6.25% of the cation sites and compensating vacancies on 1.56% of the O sites, as a (001) film at 0% biaxial strain", "the barrier to uniform reversal by the tetragonal structure, in meV per formula unit": {"r²SCAN+rVV10": -0.9, "r²SCAN": -0.3, "PBEsol": -1.8, "LDA": -3.2, "HSE06": -2.4, "methods_agree_on_the_sign": "too close to tell"}, "the barrier to uniform reversal with the layers changing roles, in meV per formula unit": {"r²SCAN+rVV10": 2.9, "HSE06": 2.2, "methods_agree_on_the_sign": "yes among these, but there is no value in r²SCAN, PBEsol and LDA", "note": "The other case's record lists a doubt on this."}, "the barrier to uniform reversal across the cation planes, in meV per formula unit": {"r²SCAN+rVV10": -3.0, "r²SCAN": -5.0, "PBEsol": -4.4, "LDA": -8.4, "HSE06": -6.7, "methods_agree_on_the_sign": "yes"}, "the barrier on the lowest free path found, in meV per formula unit": {"r²SCAN+rVV10": -1.5, "r²SCAN": -1.6, "PBEsol": -1.1, "LDA": -0.8, "HSE06": -1.3, "methods_agree_on_the_sign": "too close to tell", "note": "The other case's record lists a doubt on this."}, "the polarisation that reverses by the tetragonal structure, in μC/cm²": {"r²SCAN+rVV10": 2.8, "r²SCAN": 2.9, "PBEsol": 2.7, "LDA": 2.2, "methods_agree_on_the_sign": "yes"}, "the polarisation that reverses across the cation planes, in μC/cm²": {"r²SCAN+rVV10": -0.5, "r²SCAN": -0.7, "PBEsol": -0.3, "LDA": 0.1, "methods_agree_on_the_sign": "too close to tell"}}, "r²SCAN+rVV10_structure_at_the_top_with_the_layers_changing_roles": {"cell_A": [[10.384, 0.0, 0.0], [0.0, 9.968, 0.0], [-0.223, -0.028, 10.203]], "fractional_positions": {"Y": "0.0005 0.9955 0.0252; 0.2424 0.5015 0.2748", "Hf": "0.0086 0.0001 0.5232; 0.9911 0.2546 0.2759; 0.9949 0.2579 0.7745; 0.0042 0.5024 0.0204; 0.0122 0.4951 0.5233; 0.9905 0.7532 0.2761; 0.9953 0.7531 0.7710; 0.2399 0.9940 0.2811; 0.2423 0.9916 0.7736; 0.2371 0.2325 0.0061; 0.2625 0.2517 0.5228; 0.2429 0.4990 0.7780; 0.2544 0.7570 0.0300; 0.2616 0.7502 0.5245; 0.5010 0.0136 0.0261; 0.5105 0.9993 0.5275; 0.5056 0.2470 0.2796; 0.4925 0.2623 0.7799; 0.5089 0.5191 0.0114; 0.5062 0.5025 0.5209; 0.4982 0.7569 0.2760; 0.4906 0.7639 0.7784; 0.7450 0.9997 0.2730; 0.7453 0.9909 0.7757; 0.7568 0.2460 0.0158; 0.7589 0.2503 0.5251; 0.7386 0.5001 0.2718; 0.7462 0.4956 0.7707; 0.7578 0.7498 0.0168; 0.7597 0.7501 0.5217", "O": "0.1574 0.1108 0.1358; 0.0902 0.1111 0.3766; 0.1683 0.1110 0.6250; 0.1071 0.1239 0.8801; 0.1038 0.3614 0.1419; 0.1399 0.3626 0.4056; 0.1064 0.3694 0.6521; 0.1402 0.3729 0.8962; 0.1515 0.6121 0.1159; 0.0936 0.6189 0.3863; 0.1645 0.6153 0.6325; 0.0914 0.6105 0.8733; 0.1104 0.8577 0.1563; 0.1466 0.8697 0.4051; 0.1033 0.8707 0.6500; 0.1439 0.8642 0.8942; 0.3990 0.1726 0.1244; 0.3474 0.1343 0.3829; 0.4195 0.1416 0.6332; 0.3505 0.1314 0.8786; 0.3990 0.3796 0.3875; 0.3547 0.3866 0.6483; 0.3866 0.3824 0.9132; 0.3995 0.6310 0.1362; 0.3542 0.6405 0.3918; 0.4163 0.6391 0.6359; 0.3494 0.6373 0.8853; 0.3539 0.8935 0.1474; 0.3981 0.8843 0.3992; 0.3564 0.8845 0.6501; 0.3914 0.8860 0.9023; 0.6457 0.1335 0.1419; 0.5988 0.1109 0.3875; 0.6681 0.1082 0.6302; 0.6001 0.1294 0.8883; 0.5685 0.3915 0.1521; 0.6494 0.3651 0.3927; 0.6028 0.3641 0.6437; 0.6402 0.3812 0.8972; 0.6513 0.6302 0.1346; 0.5945 0.6145 0.3816; 0.6650 0.6074 0.6252; 0.6047 0.6316 0.8804; 0.5953 0.8868 0.1527; 0.6479 0.8671 0.3968; 0.6056 0.8646 0.6502; 0.6378 0.8822 0.9051; 0.8917 0.1394 0.1400; 0.8445 0.1364 0.3858; 0.9171 0.1409 0.6299; 0.8491 0.1288 0.8816; 0.8393 0.3849 0.1443; 0.8945 0.3856 0.3973; 0.8565 0.3824 0.6500; 0.8914 0.3727 0.9002; 0.9049 0.6361 0.1307; 0.8403 0.6387 0.3763; 0.9125 0.6371 0.6267; 0.8486 0.6236 0.8857; 0.8466 0.8768 0.1516; 0.8964 0.8828 0.3990; 0.8545 0.8843 0.6460; 0.8840 0.8678 0.8916"}}, "notes_on_the_results": {"doubts": ["In PET-MAD the free path passes through a structure 39 meV per formula unit below both polar states. The barrier that is given counts from the start, and the climb out of that structure is larger."]}, "run_times": ["tighter r²SCAN+rVV10 relaxations of the phases in our DFT code, 6 runs (95 atoms): 64 to 303 s each on 8 vCPUs (AMD EPYC 9755, Intel Xeon, Intel Xeon 6975P-C).", "one route's r²SCAN+rVV10 relaxations and elastic bands in our DFT code, with starts and steps from PET-MAD, 4 runs (95 atoms): 696 to 1,155 s each on 8 vCPUs (AMD EPYC 9755).", "a search for paths with PET-MAD, and its r²SCAN+rVV10 saddles in our DFT code, 2 runs (95 atoms): 969 to 1,200 s each on 16 vCPUs (Intel Xeon 6975P-C).", "r²SCAN+rVV10 single points in our DFT code, with a search for lower electronic states and Bader charges (95 atoms): 2,391 s on 8 vCPUs (AMD EPYC 9755).", "the phases, bands and saddle relaxed again in r²SCAN, in our DFT code, with steps from PET-MAD (95 atoms): 2,664 s on 8 vCPUs (AMD EPYC 9755).", "tighter r²SCAN relaxations of the phases in our DFT code (95 atoms): 337 s on 8 vCPUs (AMD EPYC 9755).", "r²SCAN single points in our DFT code, with a search for lower electronic states (95 atoms): 889 s on 8 vCPUs (AMD EPYC 9755).", "the phases, bands and saddle relaxed again in PBEsol, in our DFT code, with steps from PET-MAD (95 atoms): 2,033 s on 8 vCPUs (AMD EPYC 9755).", "tighter PBEsol relaxations of the phases in our DFT code (95 atoms): 279 s on 8 vCPUs (AMD EPYC 9755).", "PBEsol single points in our DFT code, with a search for lower electronic states (95 atoms): 215 s on 8 vCPUs (AMD EPYC 9755).", "the phases, bands and saddle relaxed again in LDA, in our DFT code, with steps from PET-MAD (95 atoms): 2,129 s on 8 vCPUs (AMD EPYC 9755).", "tighter LDA relaxations of the phases in our DFT code (95 atoms): 242 s on 8 vCPUs (AMD EPYC 9755).", "LDA single points in our DFT code, with a search for lower electronic states (95 atoms): 234 s on 8 vCPUs (AMD EPYC 9755).", "HSE06 single points in our DFT code, with a search for lower electronic states (95 atoms): 78 s on one H100.", "r²SCAN+rVV10 single points in our DFT code, with a search for lower electronic states and Berry phases (95 atoms): 2,728 s on 8 vCPUs (AMD EPYC 9755).", "r²SCAN single points in our DFT code, with a search for lower electronic states and Berry phases (95 atoms): 2,626 s on 8 vCPUs (AMD EPYC 9755).", "PBEsol single points in our DFT code, with a search for lower electronic states and Berry phases (95 atoms): 872 s on 8 vCPUs (AMD EPYC 9755).", "LDA single points in our DFT code, with a search for lower electronic states and Berry phases (95 atoms): 665 s on 8 vCPUs (AMD EPYC 9755)."]}